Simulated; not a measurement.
{"material": "amorphous SiO₂/largely crystalline HfO₂ with an oxide layer of 50% La and 50% Lu, at 3.6×10¹⁴ cations/cm²", "family": "thinner and thicker dipole layers between amorphous silica and largely crystalline hafnia", "design": {"dopant": "Lu", "codopant": "La", "share": 50, "cations": 4}, "added_cations_1e14_per_cm2": {"La": 1.81, "Lu": 1.81}, "method": "Learned potentials made this structure. NEP89 quenched the two films, and PET-MAD relaxed them, and then, with every mass set to 25 u, melted the middle of the stack at 5000 K, held it at 3200 K for 4.5 ps, cooled it to 1400 K in 9 ps and then to 100 K, and relaxed it. r²SCAN at 500 eV (PAW, Γ point, dipole correction) then relaxed it for up to 12 steps, towards 0.12 eV/Å. Atoms tagged 0 stayed where the potentials put them, and those tagged 2 moved as one body. The undoped stacks' and crystalline oxides' values were calculated beforehand in the DFT code, with the same PAW files. A threshold shift is the vacuum step of a blank, which is the same stack with a layer of HfO₂, less this stack's. The blank's layer has as many cations as this one. What HSE06 adds to the blank is taken from a blank with eight. No cell was tested for whether bonds still join the silica to the hafnia.", "check_against_measurements": "At this dose the method failed its check. With La, Al and Y, mean shifts from the blank were 0.165 V off, where predicting no shift gives 0.166, though the three came out in the measured order. From the stack with no layer, which wasn't the check's zero, they were 0.05 V off. The measured values were interpolated or scaled from other doses, and the other elements and quantities are unchecked at this one. Measured with La alone, in other stacks: −55 mV for each 10¹⁴/cm² (Suarez-Segovia et al., IEEE Electron Device Letters), and −0.35 V from a cap of unknown dose (Sato et al., VLSI Symposium 2008). No measured shift was compared for Lu.", "limits": "There is no silicon channel, gate metal or fixed charge, and the layer was put at the interface by hand. The potentials have no explicit long-range electrostatics. PET-MAD's energies favour large dipoles more than r²SCAN's do, so it probably exaggerates differences between layers. The slab's free faces can set its gap. The melt's height is fixed by an assumed volume for each oxide, which the added thickness mostly repeats.", "note": "This is one small glass. Its step scatters from glass to glass by 0.6 to 1.2 V, depending on the layer, so only the mean of many is a prediction. A state's shares are as the DFT code divides it among the atoms, and another division would give other shares.", "zero_of_the_shifts": "The blank only adds HfO₂ to HfO₂, which should shift nothing, yet its vacuum step lies 0.21 ± 0.05 V from that of the stack with no layer, for an unknown cause. So the zero of these shifts is unsure by about that much, and those from the blank were mostly more negative than the measured ones.", "threshold_shift_of_all_cells_V": {"mean": -0.319, "standard_error": 0.07, "cells": 128, "mean_from_the_stack_with_no_layer": -0.106}, "r2SCAN": {"vacuum_step_hafnia_less_silica_eV": -1.246, "slab_gap_eV": 4.22, "highest_filled_state_shares": {"Si": 0.02, "O": 0.89, "Hf": 0.02, "Lu": 0.07, "La": 0.01}, "lowest_empty_state_shares": {"Si": 0.0, "O": 0.42, "Hf": 0.46, "Lu": 0.0, "La": 0.11}, "threshold_shift_V": -0.298, "largest_force_left_eV_per_angstrom": 0.057, "dopants": {"La": {"effective_coordination_number": 5.31, "oxygen_bond_angstrom": 2.413, "share_of_its_oxygens_on_Si": 0.33, "share_of_its_oxygens_on_Hf": 0.75}, "Lu": {"effective_coordination_number": 5.06, "oxygen_bond_angstrom": 2.183, "share_of_its_oxygens_on_Si": 0.82, "share_of_its_oxygens_on_Hf": 0.45}}, "Si_O_Si_bridges": 42, "oxygens_on_one_Si": 12, "O_O_bonds": 0}, "structure_from_the_learned_potentials": {"cell_angstrom": [10.5, 10.5, 28.0], "elements": "Si O Si Si Si O O O O Si O O Si O O O O O Si O O Si O O Si Si O Si O Si O O O O Si O O Si O Si O O O Si Si O Si Si Si O Si O O O Si O O O O O O O O Si O O O O O Si O O O Hf Hf Hf Hf Hf Hf O Hf O Hf O O O O O Hf Hf O O O O Hf O O O Hf O O O O O Hf O O O O Hf Hf Hf Hf O O O O O O O O Hf O Hf O O O Hf O O O O Hf O O O O Hf O Hf O O Hf O Lu La La O O O O O O Lu", "tags": "1111011000111011111000110010011000100100011110010011110001100100001101111212212111112121222112222111121212112122121122111121122111221122222212221111111111", "positions_angstrom": [[9.305, 8.275, 11.759], [7.649, 1.355, 12.201], [6.494, 8.203, 11.666], [2.176, 7.077, 9.478], [8.864, 7.868, 6.402], [10.253, 1.686, 12.363], [1.231, 5.782, 9.769], [5.533, 2.681, 6.74], [7.373, 4.471, 6.1], [2.384, 2.802, 8.955], [1.904, 10.37, 11.858], [9.446, 4.278, 10.32], [4.812, 5.552, 11.815], [10.433, 10.126, 8.63], [4.006, 9.752, 10.361], [8.936, 1.262, 9.891], [9.411, 7.723, 10.241], [3.316, 1.735, 9.736], [8.018, 7.444, 9.42], [9.747, 3.645, 5.451], [7.304, 3.575, 8.544], [9.928, 2.061, 5.831], [5.448, 7.029, 11.96], [10.423, 7.915, 12.853], [4.35, 5.27, 8.859], [6.373, 3.944, 7.25], [2.233, 7.951, 10.815], [0.784, 9.171, 7.618], [3.167, 4.187, 8.74], [1.985, 5.319, 13.063], [0.667, 4.918, 12.152], [6.188, 0.344, 5.721], [8.029, 0.079, 7.566], [1.421, 7.861, 8.304], [0.535, 4.548, 10.543], [2.064, 2.247, 7.492], [4.922, 0.519, 8.073], [2.307, 0.478, 15.784], [10.311, 8.581, 6.481], [8.949, 4.845, 6.232], [3.718, 6.763, 8.939], [3.206, 5.67, 12.061], [9.345, 9.904, 11.729], [8.472, 4.582, 9.074], [4.488, 0.624, 9.627], [1.906, 10.106, 6.935], [2.13, 1.106, 6.358], [9.074, 1.041, 11.499], [5.07, 1.144, 6.573], [5.334, 5.141, 7.591], [6.152, 0.764, 11.972], [6.186, 9.648, 12.269], [5.824, 1.066, 10.413], [7.645, 5.891, 9.534], [7.746, 10.481, 5.96], [3.649, 1.097, 5.775], [9.071, 6.394, 5.727], [5.061, 4.985, 10.319], [5.076, 1.405, 12.925], [9.815, 1.931, 7.46], [0.899, 1.515, 5.36], [3.641, 8.343, 16.632], [9.45, 4.824, 7.789], [9.256, 0.728, 8.399], [8.181, 7.773, 7.887], [7.981, 8.925, 5.521], [5.337, 4.604, 13.03], [3.688, 0.616, 16.714], [8.751, 1.072, 5.243], [2.952, 9.238, 11.517], [6.82, 8.318, 10.071], [1.193, 3.173, 9.988], [10.298, 6.251, 16.399], [7.047, 9.169, 22.328], [6.286, 5.173, 14.869], [8.797, 6.585, 21.229], [5.294, 1.334, 21.226], [2.457, 3.831, 18.972], [5.295, 6.583, 21.23], [9.579, 0.515, 14.696], [5.206, 2.172, 17.256], [1.032, 0.967, 16.654], [8.314, 10.039, 15.841], [1.699, 6.537, 14.139], [1.794, 10.464, 22.697], [7.064, 1.059, 16.799], [0.05, 5.177, 20.749], [1.93, 9.54, 15.047], [0.046, 9.172, 22.328], [1.795, 6.584, 21.233], [0.042, 10.426, 20.744], [5.007, 1.169, 19.012], [1.777, 5.905, 19.099], [3.543, 10.421, 20.742], [0.046, 3.92, 22.33], [7.046, 2.447, 20.938], [1.793, 2.77, 22.754], [5.502, 6.408, 18.997], [8.358, 2.488, 17.699], [5.464, 3.372, 15.449], [4.877, 6.684, 15.072], [8.797, 8.021, 22.755], [9.419, 9.747, 17.419], [5.295, 10.462, 22.699], [5.336, 7.47, 17.164], [0.046, 7.702, 20.938], [1.856, 1.666, 19.168], [6.821, 8.702, 16.723], [8.793, 10.463, 22.703], [3.701, 10.063, 18.611], [8.797, 1.334, 21.228], [3.546, 9.17, 22.327], [0.446, 0.287, 18.459], [1.795, 8.024, 22.757], [6.574, 3.357, 18.146], [9.054, 1.192, 19.074], [7.047, 10.42, 20.743], [3.545, 7.696, 20.941], [5.216, 8.882, 18.748], [8.655, 6.716, 19.054], [2.398, 1.516, 14.556], [10.471, 5.56, 18.25], [0.045, 2.454, 20.935], [9.674, 6.742, 14.611], [3.552, 8.676, 12.953], [7.046, 7.696, 20.939], [8.792, 5.212, 22.7], [3.177, 7.866, 14.699], [8.79, 8.362, 14.941], [1.811, 9.426, 18.654], [5.296, 2.77, 22.752], [3.542, 5.169, 20.747], [7.142, 5.267, 18.639], [3.841, 3.55, 17.716], [7.043, 5.17, 20.744], [3.544, 2.447, 20.939], [5.293, 5.211, 22.702], [3.544, 3.918, 22.33], [8.797, 2.771, 22.756], [1.793, 1.336, 21.225], [9.084, 3.014, 16.024], [5.296, 8.021, 22.753], [7.046, 3.918, 22.328], [1.795, 5.213, 22.709], [4.059, 2.823, 13.923], [0.137, 2.684, 14.571], [7.613, 9.121, 18.867], [6.687, 5.828, 16.748], [2.275, 4.014, 13.925], [8.171, 5.493, 14.303], [7.898, 7.709, 12.338], [8.919, 4.225, 18.591], [0.924, 3.87, 17.795], [0.508, 10.104, 13.321]]}, "structure_after_r2SCAN": {"cell_angstrom": [10.5, 10.5, 28.0], "elements": "Si O Si Si Si O O O O Si O O Si O O O O O Si O O Si O O Si Si O Si O Si O O O O Si O O Si O Si O O O Si Si O Si Si Si O Si O O O Si O O O O O O O O Si O O O O O Si O O O Hf Hf Hf Hf Hf Hf O Hf O Hf O O O O O Hf Hf O O O O Hf O O O Hf O O O O O Hf O O O O Hf Hf Hf Hf O O O O O O O O Hf O Hf O O O Hf O O O O Hf O O O O Hf O Hf O O Hf O Lu La La O O O O O O Lu", "tags": "1111011000111011111000110010011000100100011110010011110001100100001101111212212111112121222112222111121212112122121122111121122111221122222212221111111111", "positions_angstrom": [[9.326, 8.311, 11.712], [7.651, 1.382, 12.192], [6.514, 8.206, 11.65], [2.175, 7.072, 9.47], [8.864, 7.868, 6.402], [10.264, 1.725, 12.309], [1.22, 5.782, 9.756], [5.533, 2.681, 6.74], [7.373, 4.471, 6.1], [2.384, 2.802, 8.955], [1.894, 10.374, 11.778], [9.442, 4.276, 10.323], [4.813, 5.568, 11.785], [10.433, 10.126, 8.63], [4.021, 9.741, 10.331], [8.912, 1.29, 9.871], [9.424, 7.748, 10.202], [3.312, 1.733, 9.736], [8.02, 7.443, 9.413], [9.747, 3.645, 5.451], [7.304, 3.575, 8.544], [9.928, 2.061, 5.831], [5.467, 7.033, 11.952], [10.458, 7.957, 12.789], [4.35, 5.27, 8.859], [6.373, 3.944, 7.25], [2.242, 7.944, 10.804], [0.784, 9.171, 7.618], [3.167, 4.187, 8.74], [1.995, 5.362, 13.034], [0.673, 4.919, 12.143], [6.188, 0.344, 5.721], [8.029, 0.079, 7.566], [1.421, 7.861, 8.304], [0.531, 4.549, 10.533], [2.064, 2.247, 7.492], [4.922, 0.519, 8.073], [2.303, 0.539, 15.7], [10.311, 8.581, 6.481], [8.949, 4.845, 6.232], [3.718, 6.763, 8.939], [3.203, 5.691, 12.009], [9.336, 9.938, 11.697], [8.471, 4.58, 9.075], [4.488, 0.627, 9.624], [1.906, 10.106, 6.935], [2.13, 1.106, 6.358], [9.069, 1.073, 11.477], [5.07, 1.144, 6.573], [5.334, 5.141, 7.591], [6.162, 0.767, 11.977], [6.215, 9.651, 12.256], [5.803, 1.093, 10.43], [7.65, 5.891, 9.54], [7.746, 10.481, 5.96], [3.649, 1.097, 5.775], [9.071, 6.394, 5.727], [5.076, 4.985, 10.303], [5.103, 1.362, 12.976], [9.815, 1.931, 7.46], [0.899, 1.515, 5.36], [3.638, 8.4, 16.576], [9.45, 4.824, 7.789], [9.256, 0.728, 8.399], [8.181, 7.773, 7.887], [7.981, 8.925, 5.521], [5.327, 4.6, 12.981], [3.684, 0.683, 16.618], [8.751, 1.072, 5.243], [2.956, 9.243, 11.481], [6.82, 8.321, 10.053], [1.189, 3.174, 9.979], [10.281, 6.35, 16.305], [7.034, 9.25, 22.226], [6.277, 5.213, 14.811], [8.784, 6.666, 21.128], [5.282, 1.414, 21.125], [2.435, 3.914, 18.864], [5.282, 6.663, 21.129], [9.602, 0.593, 14.636], [5.21, 2.235, 17.179], [1.035, 1.057, 16.566], [8.29, 10.122, 15.719], [1.7, 6.59, 14.085], [1.781, 10.545, 22.596], [7.048, 1.129, 16.72], [0.037, 5.257, 20.648], [1.932, 9.584, 15.001], [0.033, 9.252, 22.227], [1.782, 6.664, 21.132], [0.029, 10.506, 20.643], [4.997, 1.232, 18.926], [1.76, 5.996, 18.998], [3.531, 10.501, 20.641], [0.033, 4.0, 22.229], [7.034, 2.527, 20.837], [1.78, 2.85, 22.653], [5.503, 6.482, 18.91], [8.34, 2.564, 17.604], [5.458, 3.407, 15.385], [4.864, 6.722, 14.989], [8.784, 8.101, 22.654], [9.4, 9.859, 17.298], [5.282, 10.542, 22.598], [5.341, 7.534, 17.078], [0.034, 7.783, 20.837], [1.825, 1.766, 19.07], [6.816, 8.77, 16.605], [8.781, 10.543, 22.602], [3.7, 10.122, 18.52], [8.784, 1.415, 21.127], [3.533, 9.25, 22.226], [0.434, 0.371, 18.358], [1.782, 8.104, 22.656], [6.567, 3.428, 18.066], [9.045, 1.272, 18.981], [7.035, 10.5, 20.642], [3.532, 7.776, 20.84], [5.232, 8.956, 18.649], [8.649, 6.799, 18.954], [2.372, 1.537, 14.437], [10.462, 5.644, 18.147], [0.032, 2.534, 20.834], [9.658, 6.806, 14.515], [3.571, 8.71, 12.912], [7.034, 7.777, 20.838], [8.78, 5.292, 22.599], [3.173, 7.909, 14.657], [8.809, 8.443, 14.845], [1.8, 9.52, 18.559], [5.283, 2.85, 22.651], [3.529, 5.249, 20.646], [7.142, 5.333, 18.554], [3.836, 3.618, 17.641], [7.03, 5.251, 20.643], [3.532, 2.527, 20.838], [5.281, 5.292, 22.601], [3.531, 3.999, 22.229], [8.784, 2.851, 22.655], [1.78, 1.416, 21.123], [9.034, 3.111, 15.922], [5.283, 8.102, 22.652], [7.033, 3.998, 22.227], [1.782, 5.293, 22.608], [4.064, 2.85, 13.862], [0.136, 2.766, 14.513], [7.61, 9.205, 18.761], [6.671, 5.882, 16.668], [2.3, 4.082, 13.925], [8.148, 5.561, 14.236], [7.931, 7.717, 12.296], [8.919, 4.298, 18.485], [0.934, 3.976, 17.648], [0.526, 10.153, 13.282]]}, "run_times": ["melt and quench of 2 cells with the learned potential PET-MAD, 64 runs (154 atoms): 2,233 to 4,545 s each on 4 vCPUs (AMD EPYC, Intel Xeon).", "r²SCAN relaxation, 128 runs (154 atoms): 103 to 852 s each on 16 vCPUs (AMD EPYC, Intel Xeon).", "HSE06 single point, 4 runs (154 atoms): 422 to 694 s each on 16 vCPUs (AMD EPYC)."]}